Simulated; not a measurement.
{"formula": "YCrOSe2", "space_group": "C2/m", "property": "Bader charges", "method": {"name": "r²SCAN, with Bader's analysis of the density", "program": "our DFT code", "known_error": "In our tests on over 100 crystals, our DFT code's and VASP's mean charges of an element differed by 0.01 e in the median, and by about 0.3 e at most, in perchlorates, where our DFT code's match a calculation with all the electrons."}, "notes": ["Sites are numbered by element in the order of the structure's list, and are given only where an element's atoms differ by 0.05 e or more.", "A Bader charge is not an oxidation state: in a salt it's usually smaller, and in an alloy it also counts how the atoms share the space.", "Our own script averages the atoms' charges, and gives any maximum of the density on a bond between two like atoms of a non-metal or metalloid to those atoms.", "Electrons between the atoms, as in an electride, count as an atom's unless the density has a maximum there.", "The remaining notes are on the crystal's structure and ground state.", "r²SCAN can give a metal moments that are too large, or that the real one lacks, and can choose the wrong order."], "caution": "The crystal's structure or ground state is in some doubt; see the notes after the results.", "values": {"mean_charges_e": {"Y": 2.12, "Cr": 1.35, "O": -1.39, "Se": -1.04}, "charges_of_unlike_sites_e": {"Cr1": 1.23, "Cr2": 1.47}, "mean_basin_volumes_Å3": {"Y": 13.7, "Cr": 10.0, "O": 12.6, "Se": 25.9}}, "structure": {"cell": {"a": 11.593, "b": 3.737, "c": 8.13, "beta": 91.82}, "sites": [["Y", "4i", 0.2283, 0, 0.3114], ["Cr", "2a", 0, 0, 0], ["Cr", "2d", 0, 0.5, 0.5], ["O", "4i", 0.3329, 0, 0.5584], ["Se", "4i", 0.0525, 0, 0.7018], ["Se", "4i", 0.3564, 0, 0.9637]], "relaxed_in": "r²SCAN", "starting_structure": "a calculated one, made by putting other elements into a structure from the Materials Project or the Crystallography Open Database and relaxing it with the learned potential PET-OMat"}, "ground_state": {"method": "r²SCAN", "program": "our DFT code", "energy_above_hull_meV_per_atom": 36, "magnetic_order": "antiferromagnetic", "kind_of_order_is_decided_in_this_method": false}, "notes_on_the_results": {"notes": ["The remaining notes are on the crystal's structure and ground state.", "The magnetic order is undecided, since the lowest states are too close to rank with confidence.", "The ground state's bands, in r²SCAN, touch or overlap only slightly, and that functional can close a real gap."]}, "run_times": {"this_property": ["Our DFT code, r²SCAN single point with Bader charges (20 atoms, 270 k-points, spin-polarised): 45 s on 16 vCPUs (AMD EPYC)."]}}